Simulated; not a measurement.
{"formula": "Cr2(NH3)6(NH2)3I3", "space_group": "P6_3/mmc", "property": "relaxed structure and formation energy", "method": {"name": "r²SCAN+rVV10", "program": "dft", "known_error": "On molecular and organic crystals with hydrogen in our tests, none with a Hubbard U, it put 14 formation energies 0.1 eV per atom below their measured enthalpies, and made volumes 5% too small, on average. Its competing phases and elements may have used any of our builds. Put on one zero, their energies agreed within 0.13 meV per atom in nine of ten, but about one magnetic run in fifty ended in another state."}, "notes": ["A learned potential took the relaxation's first steps, and DFT finished it. No distortion of lower symmetry was looked for, except any that an order of spins or orbitals brings, so the crystal may be unstable against one.", "The values with spin–orbit coupling rest on a further run, with no atom moved and the spins started along c. All the others leave it out.", "The hull is built from a list of measured and predicted phases of these elements, in the same method. Most of those were relaxed by a learned potential and then loosely by DFT, which in a few left the potential's cell as it was.", "In our tests the cohesive energies of 22 transition metals missed by 0.4 eV per atom on average, and a compound carries its elements' errors in proportion.", "The formation energy leaves out zero-point energy, which matters with so much hydrogen, and in our tests those of compounds rich in N–H bonds lay 0.06 to 0.19 eV per atom below their measured enthalpies.", "The cohesive energy is relative to free atoms, and not to free molecules.", "A label such as N1 counts that element's sites, in the structure's order.", "Our list of phases has no other structure of this formula, so none was compared.", "Without a U, the gap in r²SCAN+rVV10 of a compound with moments on an open d shell can be several times too narrow.", "r²SCAN+rVV10 can choose the wrong magnetic order, or give one to a crystal that really has none."], "caution": "Some of these results are doubtful; see the notes after them.", "structure": {"cell": {"a": 7.588, "c": 17.328}, "sites": [["Cr", "4f", "1/3", "2/3", 0.1743], ["N", "6h", 0.4501, 0.9002, 0.25], ["N", "12k", 0.2042, 0.4084, 0.1015], ["H", "12j", 0.0083, 0.3959, 0.25], ["H", "12k", 0.2227, 0.4454, 0.0442], ["H", "24l", 0.0521, 0.3214, 0.1119], ["I", "2b", 0, 0, 0.25], ["I", "4f", "1/3", "2/3", 0.5932]], "relaxed_in": "r²SCAN+rVV10", "before_relaxation": {"source": "a calculated one from the Materials Project", "space_group": "P6_3/mmc", "cell": {"a": 7.758, "c": 18.323}, "sites": [["Cr", "4f", "1/3", "2/3", 0.1742], ["N", "6h", 0.4456, 0.8912, 0.25], ["N", "12k", 0.2047, 0.4094, 0.1059], ["H", "12j", 0.0187, 0.4028, 0.25], ["H", "12k", 0.2199, 0.4398, 0.0509], ["H", "24l", 0.0553, 0.3236, 0.1168], ["I", "2b", 0, 0, 0.25], ["I", "4f", "1/3", "2/3", 0.5816]]}}, "values": {"formation_energy_eV_per_atom": -0.54, "energy_above_hull_meV_per_atom": 0, "cohesive_energy_eV_per_atom": 3.46, "band_gap_eV": 3.57, "gap_is_direct": true, "least_direct_gap_eV": 3.57, "density_g_per_cm3": 2.44, "volume_Å3_per_atom": 11.37, "magnetic_order": "antiferromagnetic", "kind_of_order_is_decided_in_this_method": true, "net_moment_μB_per_formula_unit": 0.0, "formation_energy_with_spin_orbit_eV_per_atom": -0.537, "band_gap_with_spin_orbit_eV": 3.56, "dimensions_of_bonding": 0, "is_polar": false, "nearest_neighbours_Å": {"N–H": 1.02, "Cr–N": 2.02, "H–I": 2.79}, "neighbours": {"Cr": "6 N (3 at 2.02 and 3 at 2.11 Å) [CrN₆ octahedron, angles 82 to 95°]", "N1": "2 H at 1.02 Å (108° apart) and 2 Cr at 2.02 Å (Cr–N–Cr 81°)", "N2": "3 H at 1.02 Å and 1 Cr at 2.11 Å", "H1, H2 and H3": "1 N at 1.02 Å, facing 1 I at 2.79 to 2.99 Å (N–H···I 140 to 162°)", "I1": "6 H at 2.97 Å", "I2": "3 H at 2.79 Å"}, "shortest_distances_of_other_pairs_Å": {"Cr–Cr": 2.62}, "lowest_mixture_of_other_formulas": [{"formula": "NH4I", "space_group": "P4/nmm", "share_of_atoms": 0.474, "formation_energy_eV_per_atom": -0.499, "structure_is_from": "the Materials Project"}, {"formula": "NH3", "space_group": "P2_13", "share_of_atoms": 0.421, "formation_energy_eV_per_atom": -0.365, "structure_is_from": "the Materials Project"}, {"formula": "CrN", "space_group": "Fm-3m", "share_of_atoms": 0.105, "formation_energy_eV_per_atom": -0.933, "structure_is_from": "the Materials Project"}], "energy_above_that_mixture_meV_per_atom": -51}, "notes_on_the_results": {"notes": ["Some of its opposed spins lie within one molecule or ion, so they may only be paired there, with no long-range order.", "Through its 6 N, Cr shares a face with 1 Cr. That count leaves out I.", "The strongest bonds, judged by their lengths, form separate Cr₂N₉H₂₄ groups and single I atoms, and the shortest contact between those is H–I at 2.79 Å. Between atoms other than H it is N–I at 3.72 Å.", "The formation energy is relative to antiferromagnetic bcc Cr, N₂ molecules, H₂ molecules and solid I₂.", "The relaxed crystal is itself among the listed phases, one from the Materials Project, and the Materials Project or the COD lists a sample in its space group.", "The band gap is direct, at Γ."]}, "run_times": {"relaxation_and_ground_state": ["The learned potential PET-OMat, first guess at the structure, which DFT may not use (76 atoms): 18 s on 4 vCPUs (AMD EPYC).", "r²SCAN+rVV10 single point, 12 runs: from 19 s (76 atoms, 18 k-points, light settings) to 89 s (152 atoms, 16 k-points, spin-polarised, light settings) on 16 vCPUs (Intel Xeon), summing to 8.1 min.", "r²SCAN+rVV10 relaxation, 5 runs (76 atoms): from 35 s (75 k-points, spin-polarised, 2 steps) to 1.8 min (18 k-points, spin-polarised, 8 steps) on 16 vCPUs (Intel Xeon), summing to 6.7 min.", "r²SCAN+rVV10 single point with band energies, 3 runs (76 atoms, spin-polarised): from 75 s (75 k-points, bands at 3 k-points) to 2.8 min (75 k-points, bands at 26 k-points) on 16 vCPUs (Intel Xeon), summing to 5.7 min.", "r²SCAN+rVV10+SOC single point with band energies (76 atoms, 18 k-points, bands at 10 k-points): 95 s on 16 vCPUs (Intel Xeon).", "Together these used 5.9 vCPU-hours."]}}